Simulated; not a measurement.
{"formula": "La6AlSb2", "space_group": "P-62m", "property": "magnetic moments under pressure", "method": {"name": "r²SCAN+rVV10, from cells of slightly less and more volume with the shape and atoms relaxed, at 0 K", "program": "dft", "known_error": "In our tests of r²SCAN on three strongly magnetic metals, the net moment's fall with pressure was within 12% of the measured one in two of them, but three times too small in YFe₂, and in 29 crystals whose d ln m/d ln V was 1 or more, another meta-GGA found no magnetic order in half, and typically differed by a factor of two in the rest."}, "notes": ["The values leave out spin–orbit coupling.", "The remaining notes are on the crystal's structure and ground state.", "r²SCAN+rVV10 can give a metal moments that are too large, or that the real one lacks, and can choose the wrong order."], "values": {"log_moment_slope_with_log_volume": 0.82, "hydrostatic_bulk_modulus_GPa": 47.2}, "structure": {"cell": {"a": 8.663, "c": 4.62}, "sites": [["La", "3f", 0.4125, 0, 0], ["La", "3g", 0.7523, 0, 0.5], ["Al", "1a", 0, 0, 0], ["Sb", "2d", "1/3", "2/3", 0.5]], "relaxed_in": "r²SCAN+rVV10", "starting_structure": "a calculated one from the Alexandria database"}, "ground_state": {"method": "r²SCAN+rVV10", "program": "dft", "energy_above_hull_meV_per_atom": 22, "magnetic_order": "ferromagnetic"}, "notes_on_the_results": {"notes": ["With 2% less and more volume (steps of 0.02 in ln V), and the shape and atoms relaxed, in the same magnetic order, the pressure changes by +0.97 and −0.92 GPa, which is a bulk modulus of 47.2 GPa. Each 1% of volume changes a by 0.29% and c by 0.41%.", "The integral of the spin density's size, which is 0.74 μB per atom, changes by −1.78% when squeezed and by +1.49% when stretched, so d ln m/d ln V is 0.82. The net moment changes by −0.094 and +0.074 μB per formula unit."]}, "run_times": {"this_property": ["r²SCAN+rVV10 relaxation in a fixed cell, 5 runs (9 atoms, 396 k-points, spin-polarised): from 30 s (1 step) to 54 s (3 steps) on 16 vCPUs (AMD EPYC), summing to 3.8 min."]}}